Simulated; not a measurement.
{"formula": "BaZn2As2", "space_group": "Fddd", "property": "Bader charges", "method": {"name": "r²SCAN+rVV10, with Bader's analysis of the density", "program": "our DFT code", "known_error": "In our tests on over 100 crystals, our DFT code's and VASP's mean charges of an element differed by 0.01 e in the median, and by about 0.3 e at most, in perchlorates, where our DFT code's match a calculation with all the electrons."}, "notes": ["A Bader charge is not an oxidation state: in a salt it's usually smaller, and in an alloy it also counts how the atoms share the space.", "Our own script averages the atoms' charges, and gives any maximum of the density on a bond between two like atoms of a non-metal or metalloid to those atoms."], "caution": "The crystal's structure or ground state is in some doubt; see the notes after the results.", "values": {"mean_charges_e": {"Ba": 1.37, "Zn": 0.5, "As": -1.18}, "mean_basin_volumes_Å3": {"Ba": 28.2, "Zn": 15.5, "As": 30.2}}, "structure": {"origin_choice": 2, "cell": {"a": 8.235, "b": 10.699, "c": 10.869}, "sites": [["Ba", "8a", 0.125, 0.125, 0.125], ["Zn", "16f", 0.125, 0.4958, 0.125], ["As", "16g", 0.125, 0.125, 0.4287]], "relaxed_in": "r²SCAN+rVV10", "starting_structure": "a calculated one from the Alexandria database"}, "ground_state": {"method": "r²SCAN+rVV10", "program": "our DFT code", "energy_above_hull_meV_per_atom": 59, "magnetic_order": "none"}, "notes_on_the_results": {"notes": ["The remaining notes are on the crystal's structure and ground state.", "The crystal lies 59 meV per atom above another structure of this formula, a measured one (COD 7221354) in space group Pnma.", "In r²SCAN+rVV10, a gap as narrow as this crystal's is often half the real one, or less."]}, "run_times": {"this_property": ["Our DFT code, r²SCAN+rVV10 single point with Bader charges (10 atoms, 192 k-points): 36 s on 4 vCPUs (Intel Xeon)."]}}